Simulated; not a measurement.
{"series": "Core levels of the products of the adsorption of W(NtBu)2(NMe2)2 on the close-packed faces of bare metals", "what_changes": "the metal", "about": "These values are gathered from the members' own records, and the series may have further members that aren't given here. A pair of members is compared in the methods that have both. The methods disagree on it if two put it in opposite orders, each by more than any stated margin, and it's otherwise too close to tell if one is within that margin. Signs are counted likewise. A percentage is null where the mean size is within the margin. Agreement between methods doesn't show that they're right.", "quantities": [{"quantity": "W 4f7/2 binding energy from the Fermi level, in eV", "methods_and_checks": ["Plane-wave PAW DFT in VASP 6.6.1, as the difference of total energies with and without a core hole, corrected on a surface for the hole's periodic images. Each functional takes the same structure, which r²SCAN+rVV10 in our DFT code relaxed, mostly from a learned potential's proposal. Each element's binding energies are tied to one measured line, so the functionals' agreement on their size shows little, and it's their changes between members that test them. The runs have a frozen core, and on our test molecules r²SCAN's 2p shifts of Al, Si, P and S were on average 6 to 7% larger than all-electron PySCF's, by up to 0.6 eV, and some metals' were off by as large a share or more. A small shift whose initial- and final-state parts nearly cancel can be off by a larger one. A member with unlike atoms of an element gives the sort that its note names. Unless the quantity names an element, that atom can be of another element from one member to the next, as the one that binds comes first. Outside metals each face has its own zero, its vacuum level, so a change of binding energy between faces includes that of their potentials, and spectra wouldn't show it as it stands. Members can differ in their site and coverage, and their own records have the known errors."], "members": [{"member": "bare Mo(110)", "note": "4f7/2 of W in C10H24N3W, bonded to 3 N, and to Mo of the surface; its sort is unchecked against measurements", "r²SCAN": 31.94, "RPBE": 31.86, "PBEsol": 31.83}, {"member": "bare Ru(0001)", "note": "4f7/2 of W in C10H24N3W, bonded to 3 N, and to Ru of the surface; its sort is unchecked against measurements", "r²SCAN": 32.09, "RPBE": 31.99, "PBEsol": 31.95}], "agreement": {"margin": 0.1, "all methods": {"on_each_member's_sign": {"agree": 2, "disagree": 0}, "on_each_pair's_order": {"agree": 1, "disagree": 0}}, "RPBE against r²SCAN": {"on_each_member's_sign": {"agree": 2, "disagree": 0}, "on_each_pair's_order": {"agree": 1, "disagree": 0}, "mean_difference": -0.09, "mean_absolute_difference_as_percent_of_the_mean_size": 0.3, "mean_absolute_difference_in_changes_between_members_as_percent_of_their_mean_size": 13.3}, "PBEsol against r²SCAN": {"on_each_member's_sign": {"agree": 2, "disagree": 0}, "on_each_pair's_order": {"agree": 1, "disagree": 0}, "mean_difference": -0.125, "mean_absolute_difference_as_percent_of_the_mean_size": 0.4, "mean_absolute_difference_in_changes_between_members_as_percent_of_their_mean_size": 20.0}}}, {"quantity": "shift from free W(NtBu)2(NMe2)2's W bonded to 4 N, in eV", "methods_and_checks": ["Plane-wave PAW DFT in VASP 6.6.1, as the difference of total energies with and without a core hole, corrected on a surface for the hole's periodic images. Each functional takes the same structure, which r²SCAN+rVV10 in our DFT code relaxed, mostly from a learned potential's proposal. Each element's binding energies are tied to one measured line, so the functionals' agreement on their size shows little, and it's their changes between members that test them. The runs have a frozen core, and on our test molecules r²SCAN's 2p shifts of Al, Si, P and S were on average 6 to 7% larger than all-electron PySCF's, by up to 0.6 eV, and some metals' were off by as large a share or more. A small shift whose initial- and final-state parts nearly cancel can be off by a larger one. A member with unlike atoms of an element gives the sort that its note names. Unless the quantity names an element, that atom can be of another element from one member to the next, as the one that binds comes first. Outside metals each face has its own zero, its vacuum level, so a change of binding energy between faces includes that of their potentials, and spectra wouldn't show it as it stands. Members can differ in their site and coverage, and their own records have the known errors."], "members": [{"member": "bare Mo(110)", "note": "4f7/2 of W in C10H24N3W, bonded to 3 N, and to Mo of the surface; counted from free W(NtBu)2(NMe2)2's W bonded to 4 N; its sort is unchecked against measurements", "r²SCAN": -1.57, "RPBE": -1.55, "PBEsol": -1.29}, {"member": "bare Ru(0001)", "note": "4f7/2 of W in C10H24N3W, bonded to 3 N, and to Ru of the surface; counted from free W(NtBu)2(NMe2)2's W bonded to 4 N; its sort is unchecked against measurements", "r²SCAN": -1.01, "RPBE": -1.0, "PBEsol": -0.74}], "agreement": {"margin": 0.1, "all methods": {"on_each_member's_sign": {"agree": 2, "disagree": 0}, "on_each_pair's_order": {"agree": 1, "disagree": 0}}, "RPBE against r²SCAN": {"on_each_member's_sign": {"agree": 2, "disagree": 0}, "on_each_pair's_order": {"agree": 1, "disagree": 0}, "mean_difference": 0.015, "mean_absolute_difference_as_percent_of_the_mean_size": 1.2, "mean_absolute_difference_in_changes_between_members_as_percent_of_their_mean_size": 1.8}, "PBEsol against r²SCAN": {"on_each_member's_sign": {"agree": 2, "disagree": 0}, "on_each_pair's_order": {"agree": 1, "disagree": 0}, "mean_difference": 0.275, "mean_absolute_difference_as_percent_of_the_mean_size": 21.3, "mean_absolute_difference_in_changes_between_members_as_percent_of_their_mean_size": 1.8}}}, {"quantity": "N 1s binding energy from the Fermi level, in eV", "methods_and_checks": ["Plane-wave PAW DFT in VASP 6.6.1, as the difference of total energies with and without a core hole, corrected on a surface for the hole's periodic images. Each functional takes the same structure, which r²SCAN+rVV10 in our DFT code relaxed, mostly from a learned potential's proposal. Each element's binding energies are tied to one measured line, so the functionals' agreement on their size shows little, and it's their changes between members that test them. The runs have a frozen core, and on our test molecules r²SCAN's 2p shifts of Al, Si, P and S were on average 6 to 7% larger than all-electron PySCF's, by up to 0.6 eV, and some metals' were off by as large a share or more. A small shift whose initial- and final-state parts nearly cancel can be off by a larger one. A member with unlike atoms of an element gives the sort that its note names. Unless the quantity names an element, that atom can be of another element from one member to the next, as the one that binds comes first. Outside metals each face has its own zero, its vacuum level, so a change of binding energy between faces includes that of their potentials, and spectra wouldn't show it as it stands. Members can differ in their site and coverage, and their own records have the known errors."], "members": [{"member": "bare Mo(110)", "note": "1s of N in C2H6N, bonded to 2 C, and to 2 Mo of the surface; its sort is unchecked against measurements", "r²SCAN": 398.48, "RPBE": 398.53, "PBEsol": 398.69}, {"member": "bare Ru(0001)", "note": "1s of N in C2H6N, bonded to 2 C, and to Ru of the surface; its sort is unchecked against measurements", "r²SCAN": 397.43, "RPBE": 397.47, "PBEsol": 397.65}], "agreement": {"margin": 0.1, "all methods": {"on_each_member's_sign": {"agree": 2, "disagree": 0}, "on_each_pair's_order": {"agree": 1, "disagree": 0}}, "RPBE against r²SCAN": {"on_each_member's_sign": {"agree": 2, "disagree": 0}, "on_each_pair's_order": {"agree": 1, "disagree": 0}, "mean_difference": 0.045, "mean_absolute_difference_as_percent_of_the_mean_size": 0.0, "mean_absolute_difference_in_changes_between_members_as_percent_of_their_mean_size": 1.0}, "PBEsol against r²SCAN": {"on_each_member's_sign": {"agree": 2, "disagree": 0}, "on_each_pair's_order": {"agree": 1, "disagree": 0}, "mean_difference": 0.215, "mean_absolute_difference_as_percent_of_the_mean_size": 0.1, "mean_absolute_difference_in_changes_between_members_as_percent_of_their_mean_size": 1.0}}}, {"quantity": "shift from free W(NtBu)2(NMe2)2's N bonded to 2 C and W, in eV", "methods_and_checks": ["Plane-wave PAW DFT in VASP 6.6.1, as the difference of total energies with and without a core hole, corrected on a surface for the hole's periodic images. Each functional takes the same structure, which r²SCAN+rVV10 in our DFT code relaxed, mostly from a learned potential's proposal. Each element's binding energies are tied to one measured line, so the functionals' agreement on their size shows little, and it's their changes between members that test them. The runs have a frozen core, and on our test molecules r²SCAN's 2p shifts of Al, Si, P and S were on average 6 to 7% larger than all-electron PySCF's, by up to 0.6 eV, and some metals' were off by as large a share or more. A small shift whose initial- and final-state parts nearly cancel can be off by a larger one. A member with unlike atoms of an element gives the sort that its note names. Unless the quantity names an element, that atom can be of another element from one member to the next, as the one that binds comes first. Outside metals each face has its own zero, its vacuum level, so a change of binding energy between faces includes that of their potentials, and spectra wouldn't show it as it stands. Members can differ in their site and coverage, and their own records have the known errors."], "members": [{"member": "bare Mo(110)", "note": "1s of N in C2H6N, bonded to 2 C, and to 2 Mo of the surface; counted from free W(NtBu)2(NMe2)2's N bonded to 2 C and W; its sort is unchecked against measurements", "r²SCAN": -0.21, "RPBE": -0.29, "PBEsol": -0.07}, {"member": "bare Ru(0001)", "note": "1s of N in C2H6N, bonded to 2 C, and to Ru of the surface; counted from free W(NtBu)2(NMe2)2's N bonded to 2 C and W; its sort is unchecked against measurements", "r²SCAN": -0.85, "RPBE": -0.92, "PBEsol": -0.68}], "agreement": {"margin": 0.1, "all methods": {"on_each_member's_sign": {"agree": 1, "disagree": 0, "too_close_to_tell": 1}, "on_each_pair's_order": {"agree": 1, "disagree": 0}}, "RPBE against r²SCAN": {"on_each_member's_sign": {"agree": 2, "disagree": 0}, "on_each_pair's_order": {"agree": 1, "disagree": 0}, "mean_difference": -0.075, "mean_absolute_difference_as_percent_of_the_mean_size": 14.2, "mean_absolute_difference_in_changes_between_members_as_percent_of_their_mean_size": 1.6}, "PBEsol against r²SCAN": {"on_each_member's_sign": {"agree": 1, "disagree": 0, "too_close_to_tell": 1}, "on_each_pair's_order": {"agree": 1, "disagree": 0}, "mean_difference": 0.155, "mean_absolute_difference_as_percent_of_the_mean_size": 29.2, "mean_absolute_difference_in_changes_between_members_as_percent_of_their_mean_size": 4.7}}}, {"quantity": "C 1s binding energy from the Fermi level, in eV", "methods_and_checks": ["Plane-wave PAW DFT in VASP 6.6.1, as the difference of total energies with and without a core hole, corrected on a surface for the hole's periodic images. Each functional takes the same structure, which r²SCAN+rVV10 in our DFT code relaxed, mostly from a learned potential's proposal. Each element's binding energies are tied to one measured line, so the functionals' agreement on their size shows little, and it's their changes between members that test them. The runs have a frozen core, and on our test molecules r²SCAN's 2p shifts of Al, Si, P and S were on average 6 to 7% larger than all-electron PySCF's, by up to 0.6 eV, and some metals' were off by as large a share or more. A small shift whose initial- and final-state parts nearly cancel can be off by a larger one. A member with unlike atoms of an element gives the sort that its note names. Unless the quantity names an element, that atom can be of another element from one member to the next, as the one that binds comes first. Outside metals each face has its own zero, its vacuum level, so a change of binding energy between faces includes that of their potentials, and spectra wouldn't show it as it stands. Members can differ in their site and coverage, and their own records have the known errors."], "members": [{"member": "bare Mo(110)", "note": "1s of C in C2H6N, bonded to 3 H and N; its sort is unchecked against measurements", "r²SCAN": 285.49, "RPBE": 285.44, "PBEsol": 285.39}, {"member": "bare Ru(0001)", "note": "1s of C in C2H6N, bonded to 3 H and N; its sort is unchecked against measurements", "r²SCAN": 285.05, "RPBE": 285.0, "PBEsol": 284.98}], "agreement": {"margin": 0.1, "all methods": {"on_each_member's_sign": {"agree": 2, "disagree": 0}, "on_each_pair's_order": {"agree": 1, "disagree": 0}}, "RPBE against r²SCAN": {"on_each_member's_sign": {"agree": 2, "disagree": 0}, "on_each_pair's_order": {"agree": 1, "disagree": 0}, "mean_difference": -0.05, "mean_absolute_difference_as_percent_of_the_mean_size": 0.0, "mean_absolute_difference_in_changes_between_members_as_percent_of_their_mean_size": 0.0}, "PBEsol against r²SCAN": {"on_each_member's_sign": {"agree": 2, "disagree": 0}, "on_each_pair's_order": {"agree": 1, "disagree": 0}, "mean_difference": -0.085, "mean_absolute_difference_as_percent_of_the_mean_size": 0.0, "mean_absolute_difference_in_changes_between_members_as_percent_of_their_mean_size": 6.8}}}, {"quantity": "shift from free W(NtBu)2(NMe2)2's C bonded to 3 H and N, in eV", "methods_and_checks": ["Plane-wave PAW DFT in VASP 6.6.1, as the difference of total energies with and without a core hole, corrected on a surface for the hole's periodic images. Each functional takes the same structure, which r²SCAN+rVV10 in our DFT code relaxed, mostly from a learned potential's proposal. Each element's binding energies are tied to one measured line, so the functionals' agreement on their size shows little, and it's their changes between members that test them. The runs have a frozen core, and on our test molecules r²SCAN's 2p shifts of Al, Si, P and S were on average 6 to 7% larger than all-electron PySCF's, by up to 0.6 eV, and some metals' were off by as large a share or more. A small shift whose initial- and final-state parts nearly cancel can be off by a larger one. A member with unlike atoms of an element gives the sort that its note names. Unless the quantity names an element, that atom can be of another element from one member to the next, as the one that binds comes first. Outside metals each face has its own zero, its vacuum level, so a change of binding energy between faces includes that of their potentials, and spectra wouldn't show it as it stands. Members can differ in their site and coverage, and their own records have the known errors."], "members": [{"member": "bare Mo(110)", "note": "1s of C in C2H6N, bonded to 3 H and N; counted from free W(NtBu)2(NMe2)2's C bonded to 3 H and N; its sort is unchecked against measurements", "r²SCAN": -0.74, "RPBE": -0.89, "PBEsol": -0.7}, {"member": "bare Ru(0001)", "note": "1s of C in C2H6N, bonded to 3 H and N; counted from free W(NtBu)2(NMe2)2's C bonded to 3 H and N; its sort is unchecked against measurements", "r²SCAN": -0.77, "RPBE": -0.91, "PBEsol": -0.68}], "agreement": {"margin": 0.1, "all methods": {"on_each_member's_sign": {"agree": 2, "disagree": 0}, "on_each_pair's_order": {"agree": 0, "disagree": 0, "too_close_to_tell": 1}}, "RPBE against r²SCAN": {"on_each_member's_sign": {"agree": 2, "disagree": 0}, "on_each_pair's_order": {"agree": 0, "disagree": 0, "too_close_to_tell": 1}, "mean_difference": -0.145, "mean_absolute_difference_as_percent_of_the_mean_size": 19.2, "mean_absolute_difference_in_changes_between_members_as_percent_of_their_mean_size": null}, "PBEsol against r²SCAN": {"on_each_member's_sign": {"agree": 2, "disagree": 0}, "on_each_pair's_order": {"agree": 0, "disagree": 0, "too_close_to_tell": 1}, "mean_difference": 0.065, "mean_absolute_difference_as_percent_of_the_mean_size": 8.6, "mean_absolute_difference_in_changes_between_members_as_percent_of_their_mean_size": null}}}, {"quantity": "shift from free W(NtBu)2(NMe2)2's N bonded to C and W, in eV", "methods_and_checks": ["Plane-wave PAW DFT in VASP 6.6.1, as the difference of total energies with and without a core hole, corrected on a surface for the hole's periodic images. Each functional takes the same structure, which r²SCAN+rVV10 in our DFT code relaxed, mostly from a learned potential's proposal. Each element's binding energies are tied to one measured line, so the functionals' agreement on their size shows little, and it's their changes between members that test them. The runs have a frozen core, and on our test molecules r²SCAN's 2p shifts of Al, Si, P and S were on average 6 to 7% larger than all-electron PySCF's, by up to 0.6 eV, and some metals' were off by as large a share or more. A small shift whose initial- and final-state parts nearly cancel can be off by a larger one. A member with unlike atoms of an element gives the sort that its note names. Unless the quantity names an element, that atom can be of another element from one member to the next, as the one that binds comes first. Outside metals each face has its own zero, its vacuum level, so a change of binding energy between faces includes that of their potentials, and spectra wouldn't show it as it stands. Members can differ in their site and coverage, and their own records have the known errors."], "members": [{"member": "bare Mo(110)", "note": "1s of N in C10H24N3W, bonded to C and W, and to 2 Mo of the surface; counted from free W(NtBu)2(NMe2)2's N bonded to C and W; its sort is unchecked against measurements", "r²SCAN": 0.21, "RPBE": 0.17, "PBEsol": 0.36}, {"member": "bare Ru(0001)", "note": "1s of N in C10H24N3W, bonded to C and W, and to Ru of the surface; counted from free W(NtBu)2(NMe2)2's N bonded to C and W; its sort is unchecked against measurements", "r²SCAN": -0.04, "RPBE": -0.05, "PBEsol": 0.15}], "agreement": {"margin": 0.1, "all methods": {"on_each_member's_sign": {"agree": 1, "disagree": 0, "too_close_to_tell": 1}, "on_each_pair's_order": {"agree": 1, "disagree": 0}}, "RPBE against r²SCAN": {"on_each_member's_sign": {"agree": 1, "disagree": 0, "too_close_to_tell": 1}, "on_each_pair's_order": {"agree": 1, "disagree": 0}, "mean_difference": -0.025, "mean_absolute_difference_as_percent_of_the_mean_size": 20.0, "mean_absolute_difference_in_changes_between_members_as_percent_of_their_mean_size": 12.0}, "PBEsol against r²SCAN": {"on_each_member's_sign": {"agree": 1, "disagree": 0, "too_close_to_tell": 1}, "on_each_pair's_order": {"agree": 1, "disagree": 0}, "mean_difference": 0.17, "mean_absolute_difference_as_percent_of_the_mean_size": 136.0, "mean_absolute_difference_in_changes_between_members_as_percent_of_their_mean_size": 16.0}}}, {"quantity": "shift from free W(NtBu)2(NMe2)2's C bonded to N and 3 C, in eV", "methods_and_checks": ["Plane-wave PAW DFT in VASP 6.6.1, as the difference of total energies with and without a core hole, corrected on a surface for the hole's periodic images. Each functional takes the same structure, which r²SCAN+rVV10 in our DFT code relaxed, mostly from a learned potential's proposal. Each element's binding energies are tied to one measured line, so the functionals' agreement on their size shows little, and it's their changes between members that test them. The runs have a frozen core, and on our test molecules r²SCAN's 2p shifts of Al, Si, P and S were on average 6 to 7% larger than all-electron PySCF's, by up to 0.6 eV, and some metals' were off by as large a share or more. A small shift whose initial- and final-state parts nearly cancel can be off by a larger one. A member with unlike atoms of an element gives the sort that its note names. Unless the quantity names an element, that atom can be of another element from one member to the next, as the one that binds comes first. Outside metals each face has its own zero, its vacuum level, so a change of binding energy between faces includes that of their potentials, and spectra wouldn't show it as it stands. Members can differ in their site and coverage, and their own records have the known errors."], "members": [{"member": "bare Mo(110)", "note": "1s of C in C10H24N3W, bonded to N and 3 C; counted from free W(NtBu)2(NMe2)2's C bonded to N and 3 C; its sort is unchecked against measurements", "r²SCAN": -0.21, "RPBE": -0.36, "PBEsol": -0.19}, {"member": "bare Ru(0001)", "note": "1s of C in C10H24N3W, bonded to N and 3 C; counted from free W(NtBu)2(NMe2)2's C bonded to N and 3 C; its sort is unchecked against measurements", "r²SCAN": -0.03, "RPBE": -0.16, "PBEsol": 0.02}], "agreement": {"margin": 0.1, "all methods": {"on_each_member's_sign": {"agree": 1, "disagree": 0, "too_close_to_tell": 1}, "on_each_pair's_order": {"agree": 1, "disagree": 0}}, "RPBE against r²SCAN": {"on_each_member's_sign": {"agree": 1, "disagree": 0, "too_close_to_tell": 1}, "on_each_pair's_order": {"agree": 1, "disagree": 0}, "mean_difference": -0.14, "mean_absolute_difference_as_percent_of_the_mean_size": 116.7, "mean_absolute_difference_in_changes_between_members_as_percent_of_their_mean_size": 11.1}, "PBEsol against r²SCAN": {"on_each_member's_sign": {"agree": 1, "disagree": 0, "too_close_to_tell": 1}, "on_each_pair's_order": {"agree": 1, "disagree": 0}, "mean_difference": 0.035, "mean_absolute_difference_as_percent_of_the_mean_size": 29.2, "mean_absolute_difference_in_changes_between_members_as_percent_of_their_mean_size": 16.7}}}, {"quantity": "shift from free W(NtBu)2(NMe2)2's C bonded to 3 H and C, in eV", "methods_and_checks": ["Plane-wave PAW DFT in VASP 6.6.1, as the difference of total energies with and without a core hole, corrected on a surface for the hole's periodic images. Each functional takes the same structure, which r²SCAN+rVV10 in our DFT code relaxed, mostly from a learned potential's proposal. Each element's binding energies are tied to one measured line, so the functionals' agreement on their size shows little, and it's their changes between members that test them. The runs have a frozen core, and on our test molecules r²SCAN's 2p shifts of Al, Si, P and S were on average 6 to 7% larger than all-electron PySCF's, by up to 0.6 eV, and some metals' were off by as large a share or more. A small shift whose initial- and final-state parts nearly cancel can be off by a larger one. A member with unlike atoms of an element gives the sort that its note names. Unless the quantity names an element, that atom can be of another element from one member to the next, as the one that binds comes first. Outside metals each face has its own zero, its vacuum level, so a change of binding energy between faces includes that of their potentials, and spectra wouldn't show it as it stands. Members can differ in their site and coverage, and their own records have the known errors."], "members": [{"member": "bare Mo(110)", "note": "1s of C in C10H24N3W, bonded to 3 H and C; counted from free W(NtBu)2(NMe2)2's C bonded to 3 H and C; its own record has a doubt; its sort is unchecked against measurements. With a hole in every cell the work function is under 2 eV, so the species probably draws too many electrons.", "r²SCAN": 0.21, "RPBE": 0.04, "PBEsol": 0.21}, {"member": "bare Ru(0001)", "note": "1s of C in C10H24N3W, bonded to 3 H and C; counted from free W(NtBu)2(NMe2)2's C bonded to 3 H and C; its own record has a doubt; its sort is unchecked against measurements", "r²SCAN": 0.26, "RPBE": 0.12, "PBEsol": 0.29}], "agreement": {"margin": 0.1, "all methods": {"on_each_member's_sign": {"agree": 1, "disagree": 0, "too_close_to_tell": 1}, "on_each_pair's_order": {"agree": 0, "disagree": 0, "too_close_to_tell": 1}}, "RPBE against r²SCAN": {"on_each_member's_sign": {"agree": 1, "disagree": 0, "too_close_to_tell": 1}, "on_each_pair's_order": {"agree": 0, "disagree": 0, "too_close_to_tell": 1}, "mean_difference": -0.155, "mean_absolute_difference_as_percent_of_the_mean_size": 66.0, "mean_absolute_difference_in_changes_between_members_as_percent_of_their_mean_size": null}, "PBEsol against r²SCAN": {"on_each_member's_sign": {"agree": 2, "disagree": 0}, "on_each_pair's_order": {"agree": 0, "disagree": 0, "too_close_to_tell": 1}, "mean_difference": 0.015, "mean_absolute_difference_as_percent_of_the_mean_size": 6.4, "mean_absolute_difference_in_changes_between_members_as_percent_of_their_mean_size": null}}}, {"quantity": "shift from the substrate's own line, of a surface atom that the species has changed, in eV", "methods_and_checks": ["Plane-wave PAW DFT in VASP 6.6.1, as the difference of total energies with and without a core hole, corrected on a surface for the hole's periodic images. Each functional takes the same structure, which r²SCAN+rVV10 in our DFT code relaxed, mostly from a learned potential's proposal. Each element's binding energies are tied to one measured line, so the functionals' agreement on their size shows little, and it's their changes between members that test them. The runs have a frozen core, and on our test molecules r²SCAN's 2p shifts of Al, Si, P and S were on average 6 to 7% larger than all-electron PySCF's, by up to 0.6 eV, and some metals' were off by as large a share or more. A small shift whose initial- and final-state parts nearly cancel can be off by a larger one. A member with unlike atoms of an element gives the sort that its note names. Unless the quantity names an element, that atom can be of another element from one member to the next, as the one that binds comes first. Outside metals each face has its own zero, its vacuum level, so a change of binding energy between faces includes that of their potentials, and spectra wouldn't show it as it stands. Members can differ in their site and coverage, and their own records have the known errors."], "members": [{"member": "bare Mo(110)", "note": "3d5/2 of surface Mo bonded to 10 Mo, and to N of the species; its sort is unchecked against measurements", "r²SCAN": -0.04, "RPBE": -0.06, "PBEsol": -0.06}, {"member": "bare Ru(0001)", "note": "3d5/2 of surface Ru bonded to 9 Ru, and to N of the species; its sort is unchecked against measurements", "r²SCAN": -0.13, "RPBE": -0.13, "PBEsol": -0.11}], "agreement": {"margin": 0.1, "all methods": {"on_each_member's_sign": {"agree": 1, "disagree": 0, "too_close_to_tell": 1}, "on_each_pair's_order": {"agree": 0, "disagree": 0, "too_close_to_tell": 1}}, "RPBE against r²SCAN": {"on_each_member's_sign": {"agree": 1, "disagree": 0, "too_close_to_tell": 1}, "on_each_pair's_order": {"agree": 0, "disagree": 0, "too_close_to_tell": 1}, "mean_difference": -0.01, "mean_absolute_difference_as_percent_of_the_mean_size": null, "mean_absolute_difference_in_changes_between_members_as_percent_of_their_mean_size": null}, "PBEsol against r²SCAN": {"on_each_member's_sign": {"agree": 1, "disagree": 0, "too_close_to_tell": 1}, "on_each_pair's_order": {"agree": 0, "disagree": 0, "too_close_to_tell": 1}, "mean_difference": 0.0, "mean_absolute_difference_as_percent_of_the_mean_size": null, "mean_absolute_difference_in_changes_between_members_as_percent_of_their_mean_size": null}}}]}